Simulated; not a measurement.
{"formula": "CaMn2Sb2", "space_group": "P-3m1", "property": "electronic permittivity and Born charges", "method": {"name": "HSE06 perturbation theory, with the ions held, on the structure from r²SCAN+rVV10, in its magnetic order", "program": "dft", "known_error": "In our tests of HSE06 on 15 magnetic insulators, beside four in which it gave no value or didn't finish, the electronic permittivity was typically 6% from the measured one, and no crystal's mean error was much over 10%, except in two compounds of Eu, whose values were 20 and 51% too high."}, "notes": ["The indices and the reflectance, at normal incidence, hold well below the gap and above the vibrations, and the polarisability is by Clausius and Mossotti's relation. A single permittivity is a mean over directions, and the single index and the reflectance follow from the mean electronic permittivity. The principal indices are listed lowest first, and the birefringence is their spread.", "Tensors have x along a and y in the plane of a and b, and a Born tensor is that of the atom at its site's listed position, with a row for each direction of the field.", "The structure's stability wasn't tested in HSE06.", "The values leave out spin–orbit coupling.", "The remaining notes are on the crystal's structure and ground state.", "A non-collinear magnetic order, of which none was calculated, may be lower.", "Without a U, the gap in r²SCAN+rVV10 of a compound with moments on an open d shell can be several times too narrow.", "With spin–orbit coupling a gap in r²SCAN+rVV10 is usually too narrow, so it needn't be nearer the real one than the gap without.", "r²SCAN+rVV10 can choose the wrong magnetic order, or give one to a crystal that really has none."], "caution": "Some of these results are doubtful; see the notes after them.", "values": {"electronic_permittivity": 9.85, "refractive_index": 3.14, "principal_refractive_indices": [3.12, 3.12, 3.173], "birefringence": 0.053, "reflectance_below_the_gap": 0.267, "electronic_polarisability_Å3_per_formula_unit": 23.1, "electronic_permittivity_tensor": [[9.74, 0, 0], [0, 9.74, 0], [0, 0, 10.1]], "born_charges_e": [{"site": "Ca", "mean": 2.53, "tensor": [[2.23, 0, 0], [0, 2.23, 0], [0, 0, 3.15]]}, {"site": "Mn", "mean": 1.35, "tensor": [[1.46, 0, 0], [0, 1.46, 0], [0, 0, 1.14]]}, {"site": "Sb", "mean": -2.62, "tensor": [[-2.57, 0, 0], [0, -2.57, 0], [0, 0, -2.72]]}]}, "structure": {"cell": {"a": 4.499, "c": 7.406}, "sites": [["Ca", "1a", 0, 0, 0], ["Mn", "2d", "1/3", "2/3", 0.3807], ["Sb", "2d", "1/3", "2/3", 0.7467]], "relaxed_in": "r²SCAN+rVV10", "starting_structure": "a calculated one from the Materials Project"}, "ground_state": {"method": "r²SCAN+rVV10", "program": "dft", "energy_above_hull_meV_per_atom": 0, "magnetic_order": "antiferromagnetic"}, "notes_on_the_results": {"notes": ["Where the gap without exact exchange is narrow or closed, as it is here, HSE06's electronic permittivity can be far off."]}, "run_times": {"this_property": ["HSE06 single point (5 atoms, 75 k-points, spin-polarised): 19 s on 16 vCPUs (AMD EPYC).", "HSE06 DFPT permittivity and Born charges with their ground state (5 atoms, 75 k-points, 600-point k-mesh for the field's response in a reduced basis, 1,152-point k-mesh for the sum of the electric susceptibility, 18-point k-mesh for the exact exchange in that response, spin-polarised): 9.5 min on 32 vCPUs (AMD EPYC).", "Together these used 5.2 vCPU-hours."]}}